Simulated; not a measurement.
{"material": "amorphous Ti₀.₈Al₀.₂O₁.₆₃N₀.₁₈ on GaN", "family": "amorphous insulators on GaN and silicon carbide", "design": {"channel": "GaN", "host": "Ti", "guest": "Al", "share": 0.2, "nitrogen": 0.1}, "what": "one cell of amorphous Ti₀.₈Al₀.₂O₁.₆₃N₀.₁₈", "formula": "Al8Ti32N8O64", "method": "Quenched from the melt with the learned potential PET-MAD, which also gave the vibrations, and relaxed with its cell in r²SCAN (our DFT code). The gap with vibrations is from one snapshot, so its difference from the gap at rest is noisy. A gap is at Γ. It passes over one filled level for every 20 anions, and up to as many empty ones that are spread over fewer than ten atoms. The optical permittivity is from r²SCAN in VASP.", "check_against_measurements": {"summary": "Barriers for holes were compared with 18 photoemission values from three groups, mostly of simple oxides on GaN. A change of insulator within one group's values was 0.63 eV off, against 1.03 eV for predicting no change, but among the metal oxides alone it was hardly better than predicting no change. Barriers for electrons failed the same check (1.6 eV off, no better than no change), and oxynitrides, the interface's own dipole and the other properties are unchecked.", "properties": {"barrier for holes": {"bar": "missed, with an error in a change of 0.63 eV, where 0.5 was allowed and predicting no change gives 1.03", "least_change_taken_as_resolved": "0.65 eV"}}, "failed": {"barrier for electrons": "an error in a change of 1.63 eV, against a bar of 0.50 and 1.60 for predicting no change"}}, "known_limit": "Against 12 measured cases on GaN and SiC, ten of this method's conduction edges were within about 0.8 eV, as often high as low. MgO's was about 3 eV too low, and that of an oxide of Al and Ti 1.5 eV too high. So a change in the barrier for electrons between insulators was no better than predicting none.", "caveats": ["By our own rule, a cell is partly crystallised if its cations' strongest Bragg peak is over half a perfect crystal's. Glassy ones have 0.15 to 0.4 of it, and some lie between.", "The hybrid's gaps of these glasses can miss those of real films by about 2 eV either way. Silica's is 9.9 eV against a measured 8.9 (Afanas'ev and Stesmans, 2000), and MgO's barriers on GaN are 2.3 eV for holes and 0.1 for electrons, against a measured 1.2 and 2.8 (Supardan and colleagues, 2019)."], "quench_ps": 14.7, "partly_crystallised": false, "gap_ev": {"r2scan": 3.065, "hse06": 4.135, "dielectric_dependent_pbe0": 4.49, "dielectric_dependent_pbe0_with_vibrations": 4.346}, "cations": {"Al": {"anions_around": 4.25, "median_bond_angstrom": 1.774}, "Ti": {"anions_around": 5.438, "median_bond_angstrom": 1.957}}, "largest_force_left_ev_angstrom": 0.042, "structure_from_learned_potential": {"lattice_angstrom": [[11.157, 0.0, 0.0], [0.0, 11.157, 0.0], [0.0, 0.0, 11.157]], "sites_fractional": [["Ti", 0.8122, 0.5257, 0.0278], ["Al", 0.8661, 0.5593, 0.4799], ["O", 0.4612, 0.9069, 0.295], ["Ti", 0.8147, 0.9537, 0.8425], ["N", 0.3848, 0.8776, 0.0275], ["O", 0.2839, 0.712, 0.8598], ["Ti", 0.0368, 0.2901, 0.3989], ["Ti", 0.6683, 0.0749, 0.0685], ["Ti", 0.4619, 0.1366, 0.8212], ["O", 0.3032, 0.0585, 0.8653], ["Ti", 0.0652, 0.5122, 0.6621], ["O", 0.3096, 0.5413, 0.3217], ["O", 0.6093, 0.9204, 0.0993], ["O", 0.5729, 0.2522, 0.5132], ["O", 0.0055, 0.9159, 0.2009], ["O", 0.1338, 0.8379, 0.6315], ["O", 0.362, 0.8908, 0.5534], ["O", 0.4339, 0.3287, 0.3269], ["O", 0.0977, 0.4885, 0.0688], ["Ti", 0.5031, 0.5791, 0.074], ["O", 0.1851, 0.381, 0.6651], ["O", 0.2781, 0.3155, 0.1692], ["O", 0.6785, 0.5583, 0.1044], ["Ti", 0.7898, 0.9838, 0.3708], ["O", 0.8705, 0.2901, 0.3613], ["Ti", 0.2244, 0.1281, 0.3039], ["N", 0.2734, 0.7802, 0.3641], ["O", 0.9145, 0.9276, 0.475], ["O", 0.7925, 0.0843, 0.2124], ["O", 0.1831, 0.5851, 0.5733], ["O", 0.0679, 0.1764, 0.2853], ["Ti", 0.9666, 0.816, 0.58], ["Ti", 0.5318, 0.2949, 0.2038], ["Ti", 0.1676, 0.2192, 0.638], ["O", 0.5233, 0.0646, 0.6763], ["O", 0.9092, 0.4111, 0.9227], ["Ti", 0.9962, 0.7757, 0.0847], ["Ti", 0.5927, 0.3289, 0.9313], ["O", 0.3708, 0.6678, 0.6268], ["Al", 0.3439, 0.9374, 0.4051], ["Al", 0.2732, 0.3901, 0.3114], ["Ti", 0.32, 0.4932, 0.6391], ["O", 0.3957, 0.4094, 0.5359], ["O", 0.8986, 0.8875, 0.0004], ["O", 0.8191, 0.6442, 0.8875], ["O", 0.2312, 0.2723, 0.414], ["Al", 0.1701, 0.1389, 0.9044], ["O", 0.6716, 0.464, 0.8934], ["N", 0.3256, 0.5579, 0.0548], ["Ti", 0.4342, 0.9867, 0.1502], ["Al", 0.4863, 0.9144, 0.6474], ["O", 0.9065, 0.6412, 0.1082], ["O", 0.6036, 0.2381, 0.7913], ["O", 0.6873, 0.8624, 0.8563], ["Al", 0.5674, 0.7834, 0.3017], ["Ti", 0.1108, 0.8289, 0.3218], ["O", 0.5482, 0.0616, 0.9391], ["Ti", 0.5464, 0.8507, 0.9472], ["Ti", 0.0173, 0.3523, 0.0171], ["N", 0.123, 0.699, 0.1988], ["Ti", 0.8212, 0.2689, 0.1999], ["O", 0.0807, 0.0456, 0.9954], ["O", 0.891, 0.4177, 0.1501], ["O", 0.104, 0.1531, 0.7644], ["N", 0.0684, 0.7363, 0.9424], ["O", 0.7092, 0.0674, 0.4769], ["O", 0.0432, 0.2036, 0.5328], ["O", 0.7798, 0.0582, 0.7249], ["O", 0.1264, 0.5204, 0.83], ["O", 0.968, 0.4548, 0.5438], ["Ti", 0.0192, 0.5475, 0.2246], ["Ti", 0.6805, 0.144, 0.6321], ["N", 0.5419, 0.6775, 0.9341], ["O", 0.7242, 0.4887, 0.4865], ["O", 0.1695, 0.2868, 0.9609], ["O", 0.7794, 0.269, 0.5957], ["O", 0.5685, 0.6866, 0.4239], ["Ti", 0.2364, 0.7502, 0.5429], ["O", 0.7062, 0.8604, 0.3202], ["Ti", 0.654, 0.7041, 0.5559], ["Al", 0.6705, 0.6163, 0.8424], ["O", 0.3965, 0.5048, 0.7867], ["Ti", 0.3049, 0.8827, 0.8865], ["N", 0.4944, 0.4008, 0.0746], ["Ti", 0.7171, 0.332, 0.4612], ["O", 0.6737, 0.3167, 0.2837], ["O", 0.4172, 0.2759, 0.9088], ["O", 0.0621, 0.7442, 0.4516], ["O", 0.9842, 0.6502, 0.6921], ["Ti", 0.1752, 0.6053, 0.9521], ["O", 0.8012, 0.0707, 0.9719], ["O", 0.9159, 0.8549, 0.7498], ["Ti", 0.3195, 0.3809, 0.0298], ["O", 0.1846, 0.9843, 0.3742], ["O", 0.618, 0.8525, 0.5927], ["O", 0.4802, 0.6886, 0.1993], ["N", 0.4457, 0.8601, 0.7998], ["Ti", 0.4108, 0.2412, 0.4901], ["O", 0.6035, 0.6351, 0.7034], ["O", 0.6854, 0.2575, 0.0596], ["Al", 0.9494, 0.7185, 0.8294], ["O", 0.1039, 0.4278, 0.3114], ["O", 0.8253, 0.7031, 0.5391], ["Ti", 0.3007, 0.6656, 0.2328], ["O", 0.9418, 0.2117, 0.0906], ["O", 0.3318, 0.1891, 0.6291], ["O", 0.2917, 0.0615, 0.1687], ["Ti", 0.9486, 0.0329, 0.0816], ["O", 0.3763, 0.0986, 0.4006], ["O", 0.5276, 0.1303, 0.1687], ["Ti", 0.4286, 0.6659, 0.786], ["O", 0.9152, 0.5822, 0.3351]]}, "structure_after_r2scan": {"lattice_angstrom": [[10.931, 0.0, 0.13], [0.0, 11.354, -0.092], [0.13, -0.092, 11.102]], "sites_fractional": [["Ti", 0.8051, 0.5183, 0.0297], ["Al", 0.8647, 0.5467, 0.4896], ["O", 0.4617, 0.916, 0.2982], ["Ti", 0.8163, 0.9567, 0.8348], ["N", 0.3766, 0.8933, 0.0274], ["O", 0.2842, 0.716, 0.8632], ["Ti", 0.0436, 0.3196, 0.4295], ["Ti", 0.6394, 0.1014, 0.0188], ["Ti", 0.4438, 0.1649, 0.7847], ["O", 0.2929, 0.0555, 0.8546], ["Ti", 0.0749, 0.5101, 0.6791], ["O", 0.3193, 0.5453, 0.3287], ["O", 0.5974, 0.9471, 0.0851], ["O", 0.5767, 0.2205, 0.4796], ["O", 0.98, 0.906, 0.2166], ["O", 0.1434, 0.8284, 0.636], ["O", 0.3669, 0.8858, 0.5504], ["O", 0.4434, 0.3296, 0.3188], ["O", 0.1121, 0.4798, 0.0664], ["Ti", 0.5038, 0.5871, 0.0758], ["O", 0.1912, 0.3756, 0.6735], ["O", 0.2681, 0.3223, 0.1706], ["O", 0.6712, 0.5432, 0.1204], ["Ti", 0.8257, 0.9546, 0.3439], ["O", 0.8785, 0.3171, 0.3847], ["Ti", 0.2039, 0.1298, 0.3144], ["N", 0.2669, 0.7851, 0.3682], ["O", 0.9457, 0.8881, 0.4529], ["O", 0.8296, 0.082, 0.2251], ["O", 0.1951, 0.5736, 0.5872], ["O", 0.0478, 0.2028, 0.294], ["Ti", 0.98, 0.7948, 0.5856], ["Ti", 0.546, 0.3043, 0.1851], ["Ti", 0.1683, 0.2155, 0.6552], ["O", 0.5314, 0.0635, 0.6592], ["O", 0.9058, 0.4161, 0.9204], ["Ti", 0.9845, 0.7696, 0.098], ["Ti", 0.5601, 0.3543, 0.9118], ["O", 0.3825, 0.6595, 0.6274], ["Al", 0.333, 0.939, 0.4071], ["Al", 0.2796, 0.3967, 0.311], ["Ti", 0.3346, 0.4857, 0.6511], ["O", 0.4163, 0.3988, 0.5482], ["O", 0.8901, 0.8817, 0.0058], ["O", 0.8196, 0.6478, 0.8982], ["O", 0.2347, 0.2841, 0.4147], ["Al", 0.1611, 0.1308, 0.9122], ["O", 0.6653, 0.4802, 0.8957], ["N", 0.3212, 0.5769, 0.07], ["Ti", 0.4316, 0.9952, 0.1541], ["Al", 0.4901, 0.9151, 0.6447], ["O", 0.9007, 0.6318, 0.1127], ["O", 0.5693, 0.2662, 0.7657], ["O", 0.6891, 0.8635, 0.8514], ["Al", 0.5659, 0.7896, 0.3038], ["Ti", 0.0944, 0.8204, 0.3399], ["O", 0.5427, 0.0701, 0.8997], ["Ti", 0.5441, 0.8594, 0.945], ["Ti", 0.0115, 0.3522, 0.0156], ["N", 0.1108, 0.6987, 0.2093], ["Ti", 0.8685, 0.2464, 0.2282], ["O", 0.081, 0.0306, 0.0028], ["O", 0.9025, 0.4119, 0.1522], ["O", 0.0871, 0.1541, 0.776], ["N", 0.0668, 0.7374, 0.9542], ["O", 0.75, 0.0422, 0.4601], ["O", 0.0574, 0.2026, 0.5376], ["O", 0.7826, 0.0539, 0.7157], ["O", 0.1404, 0.522, 0.8368], ["O", 0.977, 0.45, 0.5507], ["Ti", 0.0114, 0.5405, 0.2278], ["Ti", 0.6906, 0.1155, 0.5973], ["N", 0.5411, 0.689, 0.9404], ["O", 0.7183, 0.4808, 0.495], ["O", 0.1617, 0.2781, 0.9649], ["O", 0.7684, 0.2577, 0.5855], ["O", 0.5712, 0.6941, 0.424], ["Ti", 0.2459, 0.7384, 0.5416], ["O", 0.7161, 0.8514, 0.2966], ["Ti", 0.6564, 0.7071, 0.5575], ["Al", 0.6724, 0.6277, 0.8469], ["O", 0.4104, 0.5064, 0.7962], ["Ti", 0.3001, 0.8897, 0.8845], ["N", 0.4772, 0.4114, 0.0697], ["Ti", 0.7138, 0.3289, 0.4541], ["O", 0.6983, 0.2958, 0.2637], ["O", 0.3909, 0.2813, 0.9051], ["O", 0.0754, 0.7109, 0.4677], ["O", 0.9891, 0.6464, 0.7034], ["Ti", 0.1796, 0.6145, 0.9624], ["O", 0.8005, 0.0692, 0.9679], ["O", 0.9239, 0.8516, 0.7524], ["Ti", 0.2959, 0.3867, 0.0324], ["O", 0.1685, 0.9834, 0.3739], ["O", 0.6289, 0.8561, 0.5913], ["O", 0.4787, 0.6995, 0.2014], ["N", 0.4452, 0.8581, 0.7952], ["Ti", 0.4146, 0.2422, 0.4763], ["O", 0.6081, 0.645, 0.7077], ["O", 0.6541, 0.2687, 0.0163], ["Al", 0.9493, 0.7225, 0.8393], ["O", 0.1094, 0.4391, 0.3205], ["O", 0.8295, 0.6909, 0.5485], ["Ti", 0.2993, 0.6638, 0.2355], ["O", 0.9434, 0.2084, 0.0793], ["O", 0.339, 0.1908, 0.6427], ["O", 0.2832, 0.0732, 0.1815], ["Ti", 0.9352, 0.0239, 0.0799], ["O", 0.3567, 0.0987, 0.4111], ["O", 0.517, 0.1456, 0.15], ["Ti", 0.4317, 0.6743, 0.7878], ["O", 0.9074, 0.5754, 0.3423]]}, "run_times": ["r²SCAN and HSE06 on the channel's crystal in our DFT code (4 atoms): 11 s on 16 vCPUs (Intel Xeon).", "melt, quench and vibrations of the glass with PET-MAD, 6 runs (112 atoms): 1,138 to 1,196 s each on 4 vCPUs (Intel Xeon).", "r²SCAN relaxation of the glass in our DFT code, 6 runs (112 atoms): 337 to 763 s each on 16 vCPUs (AMD EPYC, Intel Xeon).", "levels of the glass in our DFT code, once with HSE06 and twice with dielectric-dependent PBE0, 6 runs (112 atoms): 339 to 1,018 s each on 16 vCPUs (AMD EPYC).", "melt and quench of the insulator on the channel with PET-MAD, 10 runs (289 atoms): 732 to 1,384 s each on 16 vCPUs (AMD EPYC, Intel Xeon).", "r²SCAN relaxation of the stack in our DFT code, 10 runs (379 atoms): 357 to 1,357 s each on 16 vCPUs (AMD EPYC, Intel Xeon)."]}